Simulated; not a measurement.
{"formula": "GaAsO4", "space_group": "I-4", "property": "refractive index and optical absorption", "method": {"name": "r²SCAN by independent particles, moved to HSE06's gap, without excitons, local fields, phonons or spin–orbit coupling", "program": "dft", "known_error": "In our tests on 54 crystals with direct gaps over 1.2 eV, it missed the refractive index measured below the gap by 3% on average, while Abbe numbers were about a quarter too high, and absorption near the edge was often only half the measured."}, "notes": ["The remaining notes are on the crystal's structure and ground state.", "The gap in r²SCAN is typically 20 to 30% too narrow, by our tests."], "caution": "The crystal's structure or ground state is in some doubt; see the notes after the results.", "values": {"refractive_index_at_long_wavelengths": 1.6, "electronic_permittivity": 2.55, "refractive_index_at_589_nm": 1.62, "refractive_index_at_589_nm_by_polarisation": {"across c": 1.62, "along c": 1.6}, "birefringence_at_long_wavelengths": 0.028, "birefringence_at_589_nm": 0.029, "abbe_number": 51, "onset_of_direct_absorption_at_1_per_μm_eV": 6.1, "onset_above_band_gap_eV": 0.4, "onset_of_direct_absorption_at_10_per_μm_eV": 6.45, "direct_absorption_at_589_nm_per_μm": 0, "efficiency_of_an_ideal_solar_cell_0.5_μm_thick_by_direct_absorption_percent": 0.0}, "structure": {"cell": {"a": 5.077, "c": 7.533}, "sites": [["Ga", "2a", 0, 0, 0], ["As", "2c", 0, 0.5, 0.25], ["O", "8g", 0.1508, 0.2669, 0.1278]], "relaxed_in": "r²SCAN", "starting_structure": "a calculated one from the Alexandria database"}, "ground_state": {"method": "r²SCAN", "program": "dft", "energy_above_hull_meV_per_atom": 15, "magnetic_order": "none"}, "notes_on_the_results": {"notes": ["Every transition is moved up by 1.27 eV, which makes the least direct gap 6.03 eV, as in HSE06. The band gap in HSE06 is 5.69 eV, and without phonons nothing is absorbed between the two.", "The transition across r²SCAN's least direct gap, at Γ, is weak: its Kane energy 2|p|²/m is 0.42 eV, as a mean over polarisations (0.63 across c and 0.00 along c). That is summed over the 2 transitions within about 0.03 eV of the lowest. The first transition at that point whose mean Kane energy is 1 eV or more lies 0.09 eV higher.", "Some polarisation reaches 1 per μm at 6.07 eV, and at 6.16 eV all of them do, a spread of 0.08 eV. By axis, it is first reached at 6.16 eV across c and 6.07 eV along c.", "Up to 13 eV, the mean ε₂, smoothed by 0.1 eV, has peaks of 2.1 at 8.2 eV, 1.5 at 9.4 eV and 3.3 at 11.2 eV.", "The onsets share the error of HSE06's gap. In our tests on crystals other than halides to which it gave 4 to 6 eV, HSE06 missed 14 measured band gaps by 0.4 eV on average, nearly always too narrow, and 28 edges of absorption by as much, either way.", "The remaining notes are on the crystal's structure and ground state.", "The crystal lies 15 meV per atom above another structure of this formula, a measured one (COD 1518033) in space group P3_121."]}, "run_times": {"this_property": ["HSE06 single point with band energies (6 atoms, 4×4×4 k-mesh, bands at 1 k-point): 8 s on 16 vCPUs (AMD EPYC).", "r²SCAN single point with independent-particle optics (6 atoms, 6×6×6 k-mesh, 47 bands, k·p interpolation between the k-points): 30 s on 4 vCPUs (AMD EPYC).", "r²SCAN single point with independent-particle optics (6 atoms, 6×6×6 k-mesh, 1 k-point for the optics, 13 empty bands): 9 s on 4 vCPUs (AMD EPYC).", "Together these used 4.7 vCPU-minutes."]}}